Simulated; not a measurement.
{"formula": "CaMgIn2", "space_group": "P4/mmm", "property": "electric field gradients and quadrupole couplings", "method": {"name": "r²SCAN", "program": "dft", "known_error": "In our tests on 74 crystals, 83 quadrupole couplings of various elements lay typically 10% from the measured ones, and within 25% four times in five, though small ones can be far off."}, "notes": ["The gradients are for atoms at rest. Vzz is the tensor's principal value of largest size. A coupling is the size of eQVzz/h, for the isotope's tabulated quadrupole moment Q (Stone, IAEA, INDC(NDS)-0833, 2021).", "Spin–orbit coupling is left out, which can move the gradients at and beside In. In our tests it moved some heavy elements' by next to nothing, and Bi's in Bi₂Se₃ by over half."], "caution": "Some of these results are doubtful; see the notes after them.", "structure": {"cell": {"a": 4.732, "c": 4.497}, "sites": [["Ca", "1a", 0, 0, 0], ["Mg", "1c", 0.5, 0.5, 0], ["In", "2e", 0, 0.5, 0.5]], "relaxed_in": "r²SCAN", "starting_structure": "a calculated one from the Alexandria database"}, "values": {"sites": {"Ca": {"Vzz_1e21_V_per_m2": -0.25, "asymmetry": 0.0, "isotope": "43Ca", "quadrupole_coupling_size_MHz": 0.248, "highest_NQR_line_MHz": 0.053}, "Mg": {"Vzz_1e21_V_per_m2": 0.26, "asymmetry": 0.0, "isotope": "25Mg", "quadrupole_coupling_size_MHz": 1.25, "highest_NQR_line_MHz": 0.375}, "In": {"Vzz_1e21_V_per_m2": -6.58, "asymmetry": 0.87, "Vzz_axis": "along c", "isotope": "115In", "quadrupole_coupling_size_MHz": 123, "highest_NQR_line_MHz": 19.2}}}, "ground_state": {"method": "r²SCAN", "program": "dft", "energy_above_hull_meV_per_atom": 75, "magnetic_order": "none"}, "notes_on_the_results": {"notes": ["By Löwdin's projections, In's p orbital along the axis of Vzz holds 1.01 electrons, and the two across it 0.75 each on average. These counts move charge from anions to cations, so they compare only between sites with like neighbours, and to about 0.03 electron. In our tests such counts followed large changes of a gradient, but not always those of about 10%.", "At Ca and Mg, a coarser mesh of k-points may change the gradient by up to a quarter, or by 0.04 × 10²¹ V/m² where it is small.", "Where the asymmetry is near 1, Vzz's sign and axis say little."]}, "run_times": {"this_property": ["r²SCAN single point with electric field gradients (4 atoms, 9,826 k-points): 16 s on 16 vCPUs (Intel Xeon).", "r²SCAN single point with electric field gradients (4 atoms, 3,744 k-points): 40 s on 4 vCPUs (Intel Xeon).", "r²SCAN single point (4 atoms, 1,960 k-points): 38 s on 4 vCPUs (Intel Xeon).", "Together these used 9.5 vCPU-minutes."]}}